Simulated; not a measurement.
{"formula": "MnSnTeO6", "space_group": "P-31c", "property": "orbital make-up of the electronic states", "method": {"name": "r²SCAN+U (U = 1.7 eV on Mn), with Löwdin's projections of the states", "program": "our DFT code", "known_error": "In our tests on eleven compounds of Cr to Ni, VASP's U, which acts on other orbitals than our DFT code's, gave the d states 1 to 9 points more of the valence edge, in one made the lowest empty state another band's, and moved the d states' centre up by up to 0.4 eV and the anion's p down by up to 0.6 in the five where those were compared, while another choice of orbitals often changes a share by 10 to 60% of itself."}, "notes": ["Our DFT code projects the states on free atoms' orbitals, made orthogonal by Löwdin's method, and our own script averages over energy, so counts and shares are approximate.", "A shell's centre is the mean energy of the middle 80% of its filled states, over all its element's atoms, and its marks are the means around their 10% and 90% points. Its count includes its share of the bonds, so a formally empty shell has one too.", "What a shell has below the lowest energy that is counted, as in the 2s bands of N, O and F, is left out, so its count can be short.", "Energies are from the valence-band top, and states are counted down to −12 eV, or −17 for Sn 5s and Te 5s. A shell may have gaps between its marks, so its centre is a mean and needn't be a level. Weight in a distant band can pull a mark far out, and the centre too.", "The U lowers the filled states of the shell that it acts on and raises the empty ones, so these figures depend on its size.", "The shares of the highest filled and the lowest empty state are means over any states that are degenerate with them. Those within 0.3 eV can differ, since a flatter band nearby can outweigh that state.", "These states are calculated without spin–orbit coupling, which would split Sn 5p and Te 5p.", "The remaining notes are on the crystal's structure and ground state.", "In our tests on oxides of divalent Mn or Ni, the gap in r²SCAN with a U was mostly too narrow, by up to 1.8 eV.", "r²SCAN+U can choose the wrong magnetic order, or give one to a crystal that really has none."], "caution": "Some of these results are doubtful; see the notes after them.", "values": {"filled_shells": {"Mn 3d": {"electrons_per_atom": 5.1, "centre_eV": -1.81, "lower_mark_eV": -3.9, "upper_mark_eV": -0.1}, "Sn 5s": {"electrons_per_atom": 0.6, "centre_eV": -6.98, "lower_mark_eV": -9.1, "upper_mark_eV": -5.9}, "Sn 5p": {"electrons_per_atom": 0.9, "centre_eV": -4.58, "lower_mark_eV": -6.3, "upper_mark_eV": -2.7}, "Te 5s": {"electrons_per_atom": 0.7, "centre_eV": -10.07, "lower_mark_eV": -10.4, "upper_mark_eV": -9.0}, "Te 5p": {"electrons_per_atom": 1.2, "centre_eV": -5.92, "lower_mark_eV": -6.4, "upper_mark_eV": -4.0}, "O 2p": {"electrons_per_atom": 5.0, "centre_eV": -3.13, "lower_mark_eV": -6.4, "upper_mark_eV": -1.1}}, "shares_within_0.3_eV_of_the_valence_band_top_percent": {"Mn 3d": 53, "O 2p": 41, "Te 5p": 1, "the rest": 4}, "shares_within_0.3_eV_of_the_conduction_band_bottom_percent": {"O 2p": 24, "Te 5s": 18, "Sn 5s": 15, "the rest": 42}, "shares_of_the_highest_filled_state_percent": {"Mn 3d": 53, "O 2p": 43, "the rest": 4}, "shares_of_the_lowest_empty_state_percent": {"O 2p": 20, "Te 5s": 18, "Sn 5s": 16, "the rest": 46}}, "structure": {"cell": {"a": 5.244, "c": 9.256}, "sites": [["Mn", "2b", 0, 0, 0], ["Sn", "2c", "1/3", "2/3", 0.25], ["Te", "2d", "2/3", "1/3", 0.25], ["O", "12i", 0.019, 0.3661, 0.6344]], "relaxed_in": "r²SCAN+U (U = 1.7 eV on Mn)", "starting_structure": "a calculated one from the Alexandria database"}, "ground_state": {"method": "r²SCAN+U", "program": "our DFT code", "energy_above_hull_meV_per_atom": 49, "magnetic_order": "antiferromagnetic"}, "notes_on_the_results": {"notes": ["The rest of the states lies in shells that aren't named, such as most elements' outer s, or in no orbital, as between the atoms. At the conduction-band bottom it is so large that the named shells are a poor description. Most metals' empty p shells aren't projected on, so their neighbours' counts and shares take in part of that weight.", "The remaining notes are on the crystal's structure and ground state.", "The crystal lies 49 meV per atom above another structure of this formula, one from OQMD in space group P321.", "In rougher runs, whose k-points may differ, another magnetic order lies only 2.6 meV per Mn above the one that is given, and has a gap in r²SCAN+U that is about 0.3 eV narrower."]}, "run_times": {"this_property": ["Our DFT code, r²SCAN+U single point with density of states (18 atoms, 108 k-points, 864-point k-mesh for the density of states, spin-polarised): 46 s on 16 vCPUs (AMD EPYC)."]}}